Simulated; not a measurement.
{"formula": "TlCoSbCl6", "space_group": "P312", "property": "Mössbauer parameters", "of": {"nucleus": "121Sb"}, "method": {"name": "r²SCAN+rVV10", "program": "dft", "known_error": "In our tests its isomer shifts missed 16 measured ones by 0.5 mm/s on average, and its quadrupole couplings missed 83 measured ones of various elements, three of them Sb's, by 10% in the median."}, "notes": ["The parameters are for atoms at rest. Velocities are for the γ ray of 37.13 keV. They are calculated without the U, on the structure and in the magnetic order that r²SCAN+U+rVV10 gave. The coupling is eQVzz, for the ground level's tabulated quadrupole moment Q of −543 mb (Stone, IAEA, INDC(NDS)-0833, 2021).", "The hyperfine field rests on the calculated magnetic order, leaves out its orbital and dipolar parts, and isn't given as a value. At Sb in Pd₂MnSb it was 15% too large (Phys. Rev. C 13, OSTI 7362589).", "The isomer shift is against InSb, from the density at the nucleus by a straight line that is fitted to the measured shifts of 16 sites. In our tests that line put InSb itself at +0.47 mm/s, and not at zero. How well it ranks similar crystals hasn't been tested.", "Spin–orbit coupling is left out, which can move the gradients at and beside Tl and Sb. In our tests it moved some heavy elements' by next to nothing, and Bi's in Bi₂Se₃ by over half.", "The gradients are those of the magnetic state, whose order, uneven filling of the orbitals or slight distortion can give a site a gradient or an asymmetry that the structure's symmetry forbids.", "The remaining notes are on the crystal's structure and ground state.", "In our tests on five chlorides and bromides, the gap in r²SCAN with a U was up to 1.5 eV too narrow.", "r²SCAN+U+rVV10 can choose the wrong magnetic order, or give one to a crystal that really has none."], "caution": "The crystal's structure or ground state is in some doubt; see the notes after the results.", "values": {"sites": {"Sb": {"isomer_shift_mm_per_s": -10.72, "quadrupole_coupling_mm_per_s": -0.67, "Vzz_1e21_V_per_m2": 1.53, "asymmetry": 0, "Vzz_axis": "along c", "contact_hyperfine_field_T": null}}}, "structure": {"cell": {"a": 6.645, "c": 6.861}, "sites": [["Tl", "1a", 0, 0, 0], ["Co", "1d", "1/3", "2/3", 0.5], ["Sb", "1f", "2/3", "1/3", 0.5], ["Cl", "6l", 0.0227, 0.3772, 0.7099]], "relaxed_in": "r²SCAN+U+rVV10 (U = 2.3 eV on Co)", "starting_structure": "a calculated one from the Alexandria database"}, "ground_state": {"method": "r²SCAN+U+rVV10", "program": "dft", "energy_above_hull_meV_per_atom": 60, "magnetic_order": "ferromagnetic", "kind_of_order_is_decided_in_this_method": false}, "notes_on_the_results": {"notes": ["At Sb the calculation gives a contact hyperfine field of +12.0 T, counted as positive along the crystal's net spin moment.", "By Löwdin's projections, Sb's valence shell holds 1.97 s and 1.92 p electrons, of which the p orbital along the axis of Vzz holds 0.63 electrons, and the two across it 0.64 each on average. These counts move charge from anions to cations, so they compare only between sites with like neighbours, and to about 0.03 electron. In our tests an imbalance of under 0.2 electron followed the gradient poorly. In a few test crystals an s electron was worth about −19 mm/s of shift, and a p electron +1.", "The remaining notes are on the crystal's structure and ground state.", "The magnetic order is undecided, since the lowest states are too close to rank with confidence.", "The gap depends on the order: in r²SCAN+U+rVV10 and on the same k-points, another state, with opposed spins and no net moment, has a gap that is 0.06 eV wider.", "The electrons with a U may settle in several states, and this is the lowest that a search found in this cell."]}, "run_times": {"this_property": ["r²SCAN+rVV10 single point (9 atoms, 4×4×4 k-mesh, spin-polarised): 43 s on 4 vCPUs (Intel Xeon).", "r²SCAN+rVV10 single point, 2 runs (9 atoms, 192 k-points, spin-polarised): 10 to 17 s each on 16 vCPUs.", "r²SCAN+rVV10 single point with electric field gradients (9 atoms, 192 k-points, spin-polarised): 17 s on 16 vCPUs (Intel Xeon).", "Together these used 15 vCPU-minutes."]}}